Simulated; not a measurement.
{"series": "Exchange of X in Ru(CO)2X2 with NH3, in the gas", "what_changes": "the ligand X", "about": "These values are gathered from the members' own records, and the series may have further members that aren't given here. A pair of members is compared in the methods that have both. The methods disagree on it if two put it in opposite orders, each by more than any stated margin, and it's otherwise too close to tell if one is within that margin. Signs are counted likewise. A percentage is null where the mean size is within the margin. Agreement between methods doesn't show that they're right.", "quantities": [{"quantity": "the reaction's enthalpy at 298 K, in kJ/mol", "methods_and_checks": ["Single points, in Gaussian bases, on PBE0-D3(BJ) structures, with shared vibrational and spin–orbit terms. CCSD(T) is in a triple-zeta basis, with MP2's correction to quadruple zeta. A member may never have been made. The check that follows covers only the members that are marked as within it. On 30 measured exchange enthalpies (nearly all the mean, per ligand, of replacing all of a centre's halides, methyls or hydrides with HF or water), ωB97M-V is off by a mean of 5 kJ/mol (11%), and passes the marks that were set beforehand."], "members": [{"member": "Ru(allyl)2(CO)2 (X = allyl, allyl)", "ωB97M-V": 91.1, "PBE0-D3(BJ)": 86.9, "r²SCAN-D4": 73.2, "ωB97M(2)": 98.0, "CCSD(T)": 89.2}, {"member": "Ru(acac)2(CO)2 (X = acac, acetylacetonato)", "ωB97M-V": 146.6, "PBE0-D3(BJ)": 123.9, "r²SCAN-D4": 132.7, "ωB97M(2)": 146.9, "CCSD(T)": 141.4}, {"member": "Ru(hfac)2(CO)2 (X = hfac, hexafluoroacetylacetonato)", "ωB97M-V": 159.4, "PBE0-D3(BJ)": 136.3, "r²SCAN-D4": 145.1, "ωB97M(2)": 158.7}, {"member": "Ru(thd)2(CO)2 (X = thd, 2,2,6,6-tetramethyl-3,5-heptanedionato)", "ωB97M-V": 156.7, "PBE0-D3(BJ)": 132.8, "r²SCAN-D4": 140.3, "ωB97M(2)": 156.7}, {"member": "Ru(Me-amd)2(CO)2 (X = Me-amd, N,N'-dimethylacetamidinato)", "ωB97M-V": 123.0, "PBE0-D3(BJ)": 114.7, "r²SCAN-D4": 111.3, "ωB97M(2)": 130.5, "CCSD(T)": 128.5}, {"member": "Ru(iPr-amd)2(CO)2 (X = iPr-amd, N,N'-diisopropylacetamidinato)", "ωB97M-V": 141.7, "PBE0-D3(BJ)": 127.4, "r²SCAN-D4": 124.2, "ωB97M(2)": 148.8}, {"member": "Ru(tBu-amd)2(CO)2 (X = tBu-amd, N,N'-di-tert-butylacetamidinato)", "ωB97M-V": 134.1, "PBE0-D3(BJ)": 112.4, "r²SCAN-D4": 109.2, "ωB97M(2)": 138.4}], "agreement": {"margin": 4.0, "all methods": {"on_each_member's_sign": {"agree": 7, "disagree": 0}, "on_each_pair's_order": {"agree": 18, "disagree": 0, "too_close_to_tell": 3}}, "PBE0-D3(BJ) against ωB97M-V": {"on_each_member's_sign": {"agree": 7, "disagree": 0}, "on_each_pair's_order": {"agree": 18, "disagree": 0, "too_close_to_tell": 3}, "mean_difference": -16.9, "mean_absolute_difference_as_percent_of_the_mean_size": 12.4, "mean_absolute_difference_in_changes_between_members_as_percent_of_their_mean_size": 34.1}, "r²SCAN-D4 against ωB97M-V": {"on_each_member's_sign": {"agree": 7, "disagree": 0}, "on_each_pair's_order": {"agree": 19, "disagree": 0, "too_close_to_tell": 2}, "mean_difference": -16.7, "mean_absolute_difference_as_percent_of_the_mean_size": 12.2, "mean_absolute_difference_in_changes_between_members_as_percent_of_their_mean_size": 17.8}, "ωB97M(2) against ωB97M-V": {"on_each_member's_sign": {"agree": 7, "disagree": 0}, "on_each_pair's_order": {"agree": 19, "disagree": 0, "too_close_to_tell": 2}, "mean_difference": 3.63, "mean_absolute_difference_as_percent_of_the_mean_size": 2.8, "mean_absolute_difference_in_changes_between_members_as_percent_of_their_mean_size": 15.9}, "CCSD(T) against ωB97M-V": {"on_each_member's_sign": {"agree": 3, "disagree": 0}, "on_each_pair's_order": {"agree": 3, "disagree": 0}, "mean_difference": -0.533, "mean_absolute_difference_as_percent_of_the_mean_size": 3.5, "mean_absolute_difference_in_changes_between_members_as_percent_of_their_mean_size": 19.3}}}, {"quantity": "the saddle point's enthalpy over the separate reactants at 298 K, in kJ/mol", "methods_and_checks": ["Single points, in Gaussian bases, on PBE0-D3(BJ) structures, with shared vibrational and spin–orbit terms. CCSD(T) is in a triple-zeta basis, with MP2's correction to quadruple zeta. A member may never have been made. The check that follows covers only the members that are marked as within it. A check on 9 measured activation energies (of β-hydride elimination from alkyls of B, Al and Ga, and of the decay of SiH4, Si2H6 and GeH4) missed its marks, as only 5 gave a saddle in PBE0. With ωB97M-V added for such saddles, 9 of the same cases give one, and ωB97M-V is off by a mean of 10 kJ/mol (6.3%), and most on Si2H6, whose saddle lies under its products. Its changes between like molecules are 83% off, and too few are clear for a verdict. Any complex of the two reactants isn't calculated here. Where a Lewis acid meets a base such as NH3 or H2O, the barrier from their complex can be higher by 100 kJ/mol or more."], "members": [{"member": "Ru(allyl)2(CO)2 (X = allyl, allyl)", "note": "In enthalpy the saddle lies below the separate products, so parting those takes more than this barrier.", "ωB97M-V": 77.9, "PBE0-D3(BJ)": 59.5, "r²SCAN-D4": 45.2, "ωB97M(2)": 77.5, "CCSD(T)": 76.8}, {"member": "Ru(acac)2(CO)2 (X = acac, acetylacetonato)", "note": "In enthalpy the saddle lies below the separate products, so parting those takes more than this barrier. ", "ωB97M-V": 97.0, "PBE0-D3(BJ)": 90.5, "r²SCAN-D4": 95.8, "ωB97M(2)": 97.6}, {"member": "Ru(thd)2(CO)2 (X = thd, 2,2,6,6-tetramethyl-3,5-heptanedionato)", "note": "In enthalpy the saddle lies below the separate products, so parting those takes more than this barrier.", "ωB97M-V": 134.2, "PBE0-D3(BJ)": 135.6, "r²SCAN-D4": 138.7, "ωB97M(2)": 140.5}, {"member": "Ru(Me-amd)2(CO)2 (X = Me-amd, N,N'-dimethylacetamidinato)", "note": "The saddle lies below the separate reactants, which first bind to each other. In enthalpy the saddle lies below the separate products, so parting those takes more than this barrier.", "ωB97M-V": -11.6, "PBE0-D3(BJ)": -19.9, "r²SCAN-D4": -23.8, "ωB97M(2)": -11.0, "CCSD(T)": -11.1}, {"member": "Ru(iPr-amd)2(CO)2 (X = iPr-amd, N,N'-diisopropylacetamidinato)", "note": "In enthalpy the saddle lies below the separate products, so parting those takes more than this barrier.", "ωB97M-V": 21.1, "PBE0-D3(BJ)": 13.8, "r²SCAN-D4": 8.9, "ωB97M(2)": 23.3}, {"member": "Ru(tBu-amd)2(CO)2 (X = tBu-amd, N,N'-di-tert-butylacetamidinato)", "note": "In enthalpy the saddle lies below the separate products, so parting those takes more than this barrier.", "ωB97M-V": 70.8, "PBE0-D3(BJ)": 61.0, "r²SCAN-D4": 55.8, "ωB97M(2)": 72.9}], "agreement": {"margin": 4.0, "all methods": {"on_each_member's_sign": {"agree": 6, "disagree": 0}, "on_each_pair's_order": {"agree": 14, "disagree": 1}}, "PBE0-D3(BJ) against ωB97M-V": {"on_each_member's_sign": {"agree": 6, "disagree": 0}, "on_each_pair's_order": {"agree": 14, "disagree": 0, "too_close_to_tell": 1}, "mean_difference": -8.15, "mean_absolute_difference_as_percent_of_the_mean_size": 12.5, "mean_absolute_difference_in_changes_between_members_as_percent_of_their_mean_size": 11.4}, "r²SCAN-D4 against ωB97M-V": {"on_each_member's_sign": {"agree": 6, "disagree": 0}, "on_each_pair's_order": {"agree": 14, "disagree": 1}, "mean_difference": -11.5, "mean_absolute_difference_as_percent_of_the_mean_size": 18.9, "mean_absolute_difference_in_changes_between_members_as_percent_of_their_mean_size": 23.6}, "ωB97M(2) against ωB97M-V": {"on_each_member's_sign": {"agree": 6, "disagree": 0}, "on_each_pair's_order": {"agree": 15, "disagree": 0}, "mean_difference": 1.9, "mean_absolute_difference_as_percent_of_the_mean_size": 3.0, "mean_absolute_difference_in_changes_between_members_as_percent_of_their_mean_size": 4.1}, "CCSD(T) against ωB97M-V": {"on_each_member's_sign": {"agree": 2, "disagree": 0}, "on_each_pair's_order": {"agree": 1, "disagree": 0}, "mean_difference": -0.3, "mean_absolute_difference_as_percent_of_the_mean_size": 1.8, "mean_absolute_difference_in_changes_between_members_as_percent_of_their_mean_size": 1.8}}}]}